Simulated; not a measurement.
{"formula": "Ba3SrY2Sb2O12", "space_group": "R3", "property": "Seebeck coefficient against doping and temperature", "of": {"carriers": "holes"}, "method": {"name": "Boltzmann equation at a constant relaxation time, on r²SCAN's bands with spin–orbit coupling", "program": "The DFT code and BoltzTraP2 26.3.1", "known_error": "In our only tests with gaps over 1 eV in r²SCAN, on three oxides and TiCoSb, whose gaps reach 2.2 eV, it fell short of all 14 measured coefficients, typically by a third. Our checks add no k-points between the lines that a note describes, so a value can occasionally be off by several times what they show, above all where many bands cross near an edge, as in a supercell."}, "notes": ["Each mass is that of one parabolic band with as many holes and the same conductivity or Seebeck coefficient.", "The values without an axis are for grains of all orientations side by side.", "While one sign of carrier conducts, the coefficient depends on how the relaxation time changes with energy, and not on its length. The second set of values has scattering in proportion to the density of states, which in doped crystals missed measurements by more, nearly always falling short, and sometimes had the wrong sign.", "Doping only moves the Fermi level in the static crystal's bands, which is crude at 10²¹ per cm³. Phonon drag and polarons are left out, and whether the crystal can be so doped or so heated isn't calculated.", "The remaining notes are on the crystal's structure and ground state.", "The gap in r²SCAN is typically 20 to 30% too narrow, by our tests."], "caution": "Some of these results are doubtful; see the notes after them.", "structure": {"cell": {"a": 5.944, "c": 28.988}, "sites": [["Ba", "3a", 0, 0, 0], ["Ba", "3a", 0, 0, 0.2497], ["Ba", "3a", 0, 0, 0.4997], ["Sr", "3a", 0, 0, 0.7484], ["Y", "3a", 0, 0, 0.3754], ["Y", "3a", 0, 0, 0.874], ["Sb", "3a", 0, 0, 0.1241], ["Sb", "3a", 0, 0, 0.6252], ["O", "9b", 0.0187, 0.5349, 0.2522], ["O", "9b", 0.0213, 0.5629, 0.7515], ["O", "9b", 0.1404, 0.3517, 0.8301], ["O", "9b", 0.1499, 0.3545, 0.3319]], "relaxed_in": "r²SCAN", "starting_structure": "a calculated one from the Materials Project"}, "values": {"net_doping_per_cm3": [1e+18, 1e+19, 1e+20, 1e+21], "seebeck_coefficient_microvolt_per_K": {"300 K": [762, 564, 366, 169], "600 K": [818, 620, 422, 223], "900 K": [853, 654, 456, 258]}, "seebeck_coefficient_with_scattering_by_density_of_states_microvolt_per_K": {"300 K": [739, 540, 343, 152], "600 K": [800, 602, 403, 206], "900 K": [837, 638, 440, 242]}, "seebeck_coefficient_by_axis_microvolt_per_K": {"a": {"300 K": [762, 564, 365, 169], "600 K": [818, 620, 421, 223], "900 K": [852, 654, 455, 257]}, "c": {"300 K": [762, 564, 366, 170], "600 K": [819, 621, 422, 224], "900 K": [854, 656, 458, 260]}}, "conductivity_over_relaxation_time_1e18_per_ohm_m_s": {"300 K": [0.011, 0.11, 1.1, 10], "600 K": [0.0088, 0.088, 0.88, 8.4], "900 K": [0.0074, 0.074, 0.73, 7.1]}, "conductivity_over_relaxation_time_by_axis_1e18_per_ohm_m_s": {"a": {"300 K": [0.011, 0.11, 1.1, 10], "600 K": [0.0089, 0.089, 0.88, 8.5], "900 K": [0.0074, 0.074, 0.74, 7.1]}, "c": {"300 K": [0.01, 0.1, 1.0, 10], "600 K": [0.0086, 0.086, 0.86, 8.3], "900 K": [0.0073, 0.073, 0.72, 7.0]}}, "fermi_level_below_the_valence_band_top_eV": {"300 K": [-0.17, -0.11, -0.05, 0.02], "600 K": [-0.39, -0.27, -0.15, -0.02], "900 K": [-0.63, -0.45, -0.27, -0.08]}, "conductivity_mass_in_electron_masses": {"300 K": [2.6, 2.6, 2.7, 2.7], "600 K": [3.2, 3.2, 3.2, 3.4], "900 K": [3.8, 3.8, 3.8, 4.0]}, "seebeck_mass_in_electron_masses": {"300 K": [8.0, 8.0, 8.0, 7.3], "600 K": [6.2, 6.2, 6.2, 5.9], "900 K": [5.4, 5.4, 5.4, 5.2]}, "highest_power_factor_over_relaxation_time_1e10_W_per_m_K2_s": {"300 K": 29, "600 K": 42, "900 K": 47}, "doping_at_that_power_factor_per_cm3": {"300 K": 9e+20, "600 K": 1e+21, "900 K": 1e+21}, "seebeck_coefficient_at_that_power_factor_microvolt_per_K": {"300 K": 176, "600 K": 223, "900 K": 258}, "gap_of_these_bands_eV": 4.76}, "ground_state": {"method": "r²SCAN", "program": "dft", "energy_above_hull_meV_per_atom": 9, "magnetic_order": "none"}, "notes_on_the_results": {"notes": ["The bands have a gap of 4.76 eV, against a gap of 4.75 eV without spin–orbit coupling.", "Within 0.3 eV of their top, the valence bands have maxima at the zone-boundary point k = (0, 0.5, 1) (one valley), at the zone-boundary point k = (0, 0.5, 1) (one valley), at the zone-boundary point k = (0, 0.5, 1) (one valley), at Γ (one valley, 0.04 eV lower) and further off at other points. Here k is in the reciprocal axes of the conventional cell. Valleys with a barrier of under 15 meV between them count as one. Where two bands cross, the interpolation can make the crossing look like a valley.", "The sums count the calculated bands' states within 1.2 eV of the band edges, with BoltzTraP2's limit on the Fermi function's argument (fd._FD_XMAX) set to 60. For the second set, our script finds the mean squared velocity at each energy in bins of 0.005 meV, on up to eight randomly shifted k-meshes.", "BoltzTraP2 interpolated the bands from 2,436 k-points that symmetry leaves distinct, and misses further points near the edges by about 1 meV. The crystal's lattice planes lie up to 9.7 Å apart, so each k-point near a band edge was put on a line of 16 across the zone, at right angles to those planes. As a check, the sums were repeated with lines of half as many, and with a Fourier series that is smoother from one line to the next, each time with other random shifts. That changes the given tables of Seebeck coefficients and conductivities by 3% or less, with a coefficient's size taken as at least 86 μV/K and at most 500.", "The highest power factor is sought among the dopings of 10¹⁷ to 10²¹ per cm³ that give the coefficient the carriers' own sign, and leave the Fermi level within 0.5 eV of the gap. At 600 and 900 K it is still rising at one of those limits.", "The remaining notes are on the crystal's structure and ground state.", "The crystal's relaxation began in space group P1 with 20 atoms in the primitive cell, and ended within 0.03 Å of the higher symmetry of space group R3."]}, "run_times": {"this_property": ["r²SCAN+SOC single point with band energies, 4 runs (20 atoms, 32 k-points): from 94 s (bands at 71 k-points) to 4.7 min (bands at 148 k-points) on 16 vCPUs (Intel Xeon), summing to 11 min.", "r²SCAN+SOC single point with band energies, 9 runs (20 atoms, 32 k-points): from 5.6 min to 16 min (both of those: bands at 228 k-points) on 16 vCPUs (Intel Xeon), summing to 81 min.", "BoltzTraP2, band interpolation and Boltzmann transport, 3 runs (20 atoms, 42 bands): from 58 s (1,220 irreducible k-points) to 2.0 min (2,436 irreducible k-points) on 4 vCPUs, summing to 4.9 min.", "BoltzTraP2, band interpolation and search for valleys (20 atoms, 42 bands, 392 irreducible k-points): 5 s on 4 vCPUs (Intel Xeon).", "Together these used 25 vCPU-hours."]}}